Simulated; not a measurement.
{"formula": "Y2NiIr2", "space_group": "Immm", "property": "Mössbauer parameters", "of": {"nucleus": "193Ir"}, "method": {"name": "r²SCAN", "program": "dft", "known_error": "These runs use's own PAW data, which differ from the ground state's."}, "notes": ["Spin–orbit coupling is left out, which can move the gradients at and beside Ir. In our tests it moved some heavy elements' by next to nothing, and Bi's in Bi₂Se₃ by over half.", "Where the asymmetry is near 1, the signs and Vzz's axis say little."], "structure": {"cell": {"a": 4.206, "b": 5.481, "c": 8.292}, "sites": [["Y", "4i", 0, 0, 0.2998], ["Ni", "2b", 0, 0.5, 0.5], ["Ir", "4g", 0, 0.2554, 0]], "relaxed_in": "r²SCAN", "starting_structure": "a calculated one from the Alexandria database"}, "values": {"sites": {"Ir": {"isomer_shift_mm_per_s": 1.84, "quadrupole_splitting_mm_per_s": -5.79, "Vzz_1e21_V_per_m2": -33.2, "asymmetry": 0.92, "Vzz_axis": "along b (towards a neighbouring Ir)"}}}, "ground_state": {"method": "r²SCAN", "program": "dft", "energy_above_hull_meV_per_atom": 37, "magnetic_order": "none"}, "notes_on_the_results": {"notes": ["The parameters are for atoms at rest. Velocities are for the γ ray of 73 keV. The splitting has the sign of eQVzz, for the ground level's tabulated quadrupole moment Q of +751 mb (Stone, IAEA, INDC(NDS)-0833, 2021).", "By Löwdin's projections in the DFT code, Ir's d orbitals hold 8.15 electrons, and dxy + dx²−y² − (dxz + dyz)/2 − dz² is +0.17, with z along the axis of Vzz. These counts move charge from anions to cations, so they compare only between sites with like neighbours, and to about 0.03 electron. A positive imbalance makes Vzz more positive, but uneven p orbitals, which aren't counted, often outweigh it.", "The isomer shift is against Ir metal, from the density at the nucleus by a straight line that is fitted to the measured shifts of 7 sites. So few sites make the known error itself unsure, and five of them are complex ions, which we calculated in salts of our own choice."]}, "run_times": {"this_property": ["r²SCAN single point with electric field gradients (5 atoms, 4,000 k-points): 2.9 min on 4 vCPUs (Intel Xeon).", "r²SCAN single point with electric field gradients on a coarser k-mesh as a check (5 atoms, 1,944 k-points): 31 s on 4 vCPUs (Intel Xeon).", "r²SCAN single point (5 atoms, 864 k-points): 22 s on 4 vCPUs (AMD EPYC).", "Together these used 15 vCPU-minutes."]}}